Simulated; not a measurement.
{"formula": "Ba2CuAu", "space_group": "Pmc2_1", "property": "relaxed structure and formation energy", "method": {"name": "r²SCAN", "program": "dft", "known_error": "On alloys and other crystals with few anions or none in our tests, it missed measured formation enthalpies by 0.05 eV per atom and volumes by 1.5% on average. Its competing phases and elements may have used any of our builds. Put on one zero, their energies agreed within 0.13 meV per atom in nine of ten, but about one magnetic run in fifty ended in another state."}, "notes": ["A learned potential took the relaxation's first steps, and DFT finished it. No distortion of lower symmetry was looked for, except any that an order of spins or orbitals brings, so the crystal may be unstable against one.", "The values with spin–orbit coupling rest on a further run, with no atom moved. All the others leave it out.", "The hull is built from a list of measured and predicted phases of these elements, in the same method. Most of those were relaxed by a learned potential and then loosely by DFT, which in a few left the potential's cell as it was.", "In our tests the cohesive energies of 22 transition metals missed by 0.4 eV per atom on average, and a compound carries its elements' errors in proportion.", "The states at the Fermi level are averaged over about 0.1 eV.", "A label such as Ba1 counts that element's sites, in the structure's order.", "The formation energy is relative to bcc Ba, fcc Cu and fcc Au.", "Our list of phases has no other structure of this formula, so none was compared."], "values": {"formation_energy_eV_per_atom": -0.39, "energy_above_hull_meV_per_atom": 33, "cohesive_energy_eV_per_atom": 3.24, "band_gap_eV": 0.0, "states_at_fermi_level_per_eV_per_atom": 0.62, "unenhanced_sommerfeld_coefficient_mJ_per_K2_per_mol_of_atoms": 1.47, "density_g_per_cm3": 6.76, "volume_Å3_per_atom": 32.86, "magnetic_order": "none", "formation_energy_with_spin_orbit_eV_per_atom": -0.392, "band_gap_with_spin_orbit_eV": 0.0, "states_at_fermi_level_with_spin_orbit_per_eV_per_atom": 0.62, "dimensions_of_bonding": 3, "is_polar": true, "nearest_neighbours_Å": {"Cu–Au": 2.73, "Ba–Cu": 3.3, "Ba–Au": 3.35}, "neighbours": {"Ba1": "3 Cu (1 at 3.30, 1 at 3.34 and 1 at 3.68 Å), 4 Au (2 at 3.43 and 2 at 3.45 Å) and 6 Ba (2 at 4.17, 2 at 4.18 and 2 at 4.23 Å)", "Ba2": "3 Au (1 at 3.35, 1 at 3.37 and 1 at 3.62 Å), 4 Cu (2 at 3.44 and 2 at 3.48 Å) and 6 Ba (2 at 4.17, 2 at 4.18 and 2 at 4.23 Å)", "Cu": "2 Au at 2.73 Å (119° apart) and 7 Ba at 3.30 to 3.68 Å", "Au": "2 Cu at 2.73 Å (119° apart) and 7 Ba at 3.35 to 3.62 Å"}, "lowest_mixture_of_other_formulas": [{"formula": "Ba3Au2", "space_group": "R-3", "share_of_atoms": 0.417, "formation_energy_eV_per_atom": -0.657, "structure_is_from": "the Materials Project"}, {"formula": "BaCu3", "space_group": "R-3m", "share_of_atoms": 0.333, "formation_energy_eV_per_atom": -0.028, "structure_is_from": "Alexandria"}, {"formula": "Ba2Au", "space_group": "Fd-3m", "share_of_atoms": 0.25, "formation_energy_eV_per_atom": -0.562, "structure_is_from": "Alexandria"}], "energy_above_that_mixture_meV_per_atom": 33}, "structure": {"cell": {"a": 4.703, "b": 6.47, "c": 8.639}, "sites": [["Ba", "2a", 0, 0.1232, 0], ["Ba", "2b", 0.5, 0.3753, 0.3609], ["Cu", "2a", 0, 0.3445, 0.6512], ["Au", "2b", 0.5, 0.1472, 0.7117]], "relaxed_in": "r²SCAN", "before_relaxation": {"source": "a calculated one from the Open Quantum Materials Database", "space_group": "Pmc2_1", "cell": {"a": 4.751, "b": 6.642, "c": 8.591}, "sites": [["Ba", "2a", 0, 0.1166, 0], ["Ba", "2b", 0.5, 0.3818, 0.3619], ["Cu", "2a", 0, 0.3512, 0.65], ["Au", "2b", 0.5, 0.1472, 0.7095]]}}, "notes_on_the_results": {"notes": ["The relaxed crystal is itself among the listed phases, one from OQMD.", "No lower state came from starting with parallel or opposed spins."]}, "run_times": {"relaxation_and_ground_state": ["The learned potential PET-MAD, first guess at the structure, which DFT may not use (8 atoms): 13 s on 4 vCPUs (Intel Xeon).", "r²SCAN single point, 9 runs (8 atoms): from 16 s (120 k-points, light settings) to 51 s (120 k-points, spin-polarised, light settings) on 4 vCPUs (AMD EPYC), summing to 4.8 min.", "r²SCAN single point, 2 runs (16 atoms, 60 k-points, spin-polarised, light settings): 17 to 26 s each on 16 vCPUs (AMD EPYC).", "r²SCAN relaxation (8 atoms, 144 k-points, 5 steps): 13 s on 16 vCPUs (AMD EPYC).", "r²SCAN single point with band energies (8 atoms, 168 k-points, bands at 170 k-points): 10 s on 16 vCPUs (AMD EPYC).", "r²SCAN single point with density of states (8 atoms, 90 k-points, 720-point k-mesh for the density of states): 8 s on 16 vCPUs (AMD EPYC).", "r²SCAN+SOC single point with density of states (8 atoms, 90 k-points, 720-point k-mesh for the density of states): 36 s on 16 vCPUs (AMD EPYC).", "Together these used 49 vCPU-minutes."]}}